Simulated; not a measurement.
{"formula": "Rb2(HTe)(SeH)", "space_group": "Pm", "property": "relaxed structure and formation energy", "method": {"name": "r²SCAN+rVV10", "program": "dft"}, "notes": ["A learned potential took the relaxation's first steps, and DFT finished it. No distortion of lower symmetry was looked for, except any that an order of spins or orbitals brings, so the crystal may be unstable against one.", "The values with spin–orbit coupling rest on a further run, with no atom moved. All the others leave it out.", "The hull is built from a list of measured and predicted phases of these elements, in the same method. Most of those were relaxed by a learned potential and then loosely by DFT, which in a few left the potential's cell as it was.", "The formation energy leaves out zero-point energy, which matters with so much hydrogen.", "A label such as Rb1 counts that element's sites, in the structure's order.", "Our list of phases has no other structure of this formula, so none was compared.", "The gap in r²SCAN+rVV10 is typically 20 to 30% too narrow, by our tests.", "With spin–orbit coupling a gap in r²SCAN+rVV10 is usually too narrow, so it needn't be nearer the real one than the gap without."], "values": {"formation_energy_eV_per_atom": -0.722, "energy_above_hull_meV_per_atom": 43, "cohesive_energy_eV_per_atom": 2.65, "band_gap_eV": 2.98, "gap_is_direct": true, "least_direct_gap_eV": 2.98, "density_g_per_cm3": 3.39, "volume_Å3_per_atom": 31.01, "magnetic_order": "none", "formation_energy_with_spin_orbit_eV_per_atom": -0.72, "band_gap_with_spin_orbit_eV": 2.78, "least_direct_gap_with_spin_orbit_eV": 2.78, "dimensions_of_bonding": 3, "is_polar": true, "nearest_neighbours_Å": {"H–Se": 1.47, "H–Te": 1.67, "Rb–H": 3.19}, "neighbours": {"Rb1": "4 H (1 at 3.19, 2 at 3.22 and 1 at 3.63 Å), 4 Se (2 at 3.62 and 2 at 3.67 Å) and 2 Te at 3.64 and 3.65 Å", "Rb2": "3 H (2 at 3.20 and 1 at 3.21 Å), 2 Se at 3.61 and 3.69 Å and 4 Te (2 at 3.64 and 2 at 3.65 Å)", "H1": "1 Te at 1.67 Å and 4 Rb (1 at 3.19, 2 at 3.20 and 1 at 3.63 Å)", "H2": "1 Se at 1.47 Å", "Te": "1 H at 1.67 Å and 6 Rb (3 at 3.64 and 3 at 3.65 Å)", "Se": "1 H at 1.47 Å and 6 Rb at 3.61 to 3.69 Å"}, "lowest_mixture_of_other_formulas": [{"formula": "RbSeH", "space_group": "I4/m", "share_of_atoms": 0.5, "formation_energy_eV_per_atom": -0.84, "structure_is_from": "our own calculations"}, {"formula": "Rb2Te2", "space_group": "Pbam", "share_of_atoms": 0.333, "formation_energy_eV_per_atom": -1.033, "structure_is_from": "the Materials Project"}, {"formula": "H2", "space_group": "I4/mmm", "share_of_atoms": 0.167, "formation_energy_eV_per_atom": -0.004, "structure_is_from": "the Materials Project"}], "energy_above_that_mixture_meV_per_atom": 43}, "structure": {"cell": {"a": 4.759, "b": 5.523, "c": 7.292, "beta": 103.93}, "sites": [["Rb", "1a", 0, 0, 0], ["Rb", "1b", 0.5075, 0.5, 0.5025], ["H", "1a", 0.692, 0, 0.3435], ["H", "1b", 0.7689, 0.5, 0.1359], ["Te", "1a", 1.0095, 0, 0.5026], ["Se", "1b", 0.4901, 0.5, 0.9943]], "relaxed_in": "r²SCAN+rVV10", "before_relaxation": {"source": "a calculated one from the Open Quantum Materials Database", "space_group": "Pm", "cell": {"a": 4.851, "b": 5.541, "c": 7.365, "beta": 102.99}, "sites": [["Rb", "1a", 0, 0, 0], ["Rb", "1b", 0.4894, 0.5, 0.5055], ["H", "1a", 0.6787, 0, 0.3379], ["H", "1b", 0.7604, 0.5, 0.1415], ["Te", "1a", 0.9881, 0, 0.4988], ["Se", "1b", 0.488, 0.5, 0.9987]]}}, "notes_on_the_results": {"notes": ["The formation energy is relative to bcc Rb, H₂ molecules, trigonal Te and trigonal Se.", "No moments survive from a start with parallel spins.", "The band gap is direct, at Γ."], "on_the_method": {"known_error": "On compounds with a large volume per atom in our tests, it missed measured formation enthalpies by 0.06 eV per atom and volumes by 1.7% on average. Its competing phases and elements may have used any of our builds. Put on one zero, their energies agreed within 0.13 meV per atom in nine of ten, but about one magnetic run in fifty ended in another state."}}, "run_times": {"relaxation_and_ground_state": ["The learned potential PET-MAD, first guess at the structure, which DFT may not use (6 atoms): 11 s on 4 vCPUs (AMD EPYC).", "r²SCAN+rVV10 single point, 3 runs (6 atoms): from 4 s (36 k-points) to 13 s (54 k-points, spin-polarised) on 4 vCPUs, summing to 25 s.", "r²SCAN+rVV10 relaxation (6 atoms, 54 k-points, 5 steps): 15 s on 4 vCPUs (Intel Xeon).", "r²SCAN+rVV10 single point with band energies (6 atoms, 48 k-points, bands at 134 k-points): 6 s on 16 vCPUs (Intel Xeon).", "r²SCAN+rVV10 single point with band energies (6 atoms, 48 k-points, bands at 5 k-points): 4 s on 4 vCPUs (AMD EPYC).", "r²SCAN+rVV10+SOC single point with band energies, 2 runs (6 atoms, 36 k-points): 9 s (bands at 12 k-points) and 10 s (with a search for the band edges over many further k-points) on 16 vCPUs (Intel Xeon).", "Together these used 10 vCPU-minutes."]}}